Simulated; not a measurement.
{"formula": "LiBa2CuAs2", "space_group": "P-6m2", "property": "Bader charges", "method": {"name": "r²SCAN+rVV10, with Bader's analysis of the density", "program": "our DFT code", "known_error": "In our tests on over 100 crystals, our DFT code's and VASP's mean charges of an element differed by 0.01 e in the median, and by about 0.3 e at most, in perchlorates, where our DFT code's match a calculation with all the electrons."}, "notes": ["Sites are numbered by element in the order of the structure's list, and are given only where an element's atoms differ by 0.05 e or more.", "A Bader charge is not an oxidation state: in a salt it's usually smaller, and in an alloy it also counts how the atoms share the space.", "Our own script averages the atoms' charges, and gives any maximum of the density on a bond between two like atoms of a non-metal or metalloid to those atoms."], "caution": "The crystal's structure or ground state is in some doubt; see the notes after the results.", "values": {"mean_charges_e": {"Li": 0.85, "Ba": 1.28, "Cu": -0.06, "As": -1.68}, "charges_of_unlike_sites_e": {"As1": -1.26, "As2": -2.09}, "mean_basin_volumes_Å3": {"Li": 3.9, "Ba": 27.8, "Cu": 19.0, "As": 37.8}}, "structure": {"cell": {"a": 4.444, "c": 9.002}, "sites": [["Li", "1a", 0, 0, 0], ["Ba", "2h", "1/3", "2/3", 0.2512], ["Cu", "1f", "2/3", "1/3", 0.5], ["As", "1b", 0, 0, 0.5], ["As", "1e", "2/3", "1/3", 0]], "relaxed_in": "r²SCAN+rVV10", "starting_structure": "a calculated one from the Open Quantum Materials Database"}, "ground_state": {"method": "r²SCAN+rVV10", "program": "our DFT code", "energy_above_hull_meV_per_atom": 18, "magnetic_order": "none"}, "notes_on_the_results": {"notes": ["The remaining notes are on the crystal's structure and ground state.", "At its size, the gap in r²SCAN+rVV10 is typically 20 to 40% too narrow, by our tests, and can be under half the real one."]}, "run_times": {"this_property": ["Our DFT code, r²SCAN+rVV10 single point with Bader charges (6 atoms, 324 k-points): 19 s on 4 vCPUs (Intel Xeon)."]}}